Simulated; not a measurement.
{"formula": "LaCrF6", "space_group": "Fm-3m", "property": "phonon spectrum", "method": {"name": "harmonic phonons by finite displacements in r²SCAN+U", "program": "Our DFT code for the forces and phonopy 4.13 for the interpolation, with our own scripts for the force constants and sums", "known_error": "In our tests of r²SCAN, 11 of 136 crystals with a measured structure had an imaginary mode, and in 7 crystals whose lowest mode was at 20i to 73i cm⁻¹, VASP's lay within 9 cm⁻¹ of it."}, "notes": ["The force constants are from frozen waves at 4 distinct wavevectors, on a superlattice that is at least 11 Å across.", "Its magnetic state has less symmetry than its space group, as has any distortion that comes with it, which can split modes, and where it makes two kinds of one named point, the softer is listed.", "The LO–TO splitting is from Born charges and ε∞ found by perturbation theory in our DFT code with PBEsol+U, on the crystal as relaxed in PBEsol+U, with a U of 2.8 eV on Cr, so the longitudinal modes and the highest frequency are less sure than the rest.", "The optical frequencies at Γ are without the shift of the longitudinal modes.", "The zone's boundary is listed only where a wave doubles the cell.", "The dispersion's lines are in the reciprocal axes of the conventional cell, and run from Γ up to the wave that doubles the primitive cell. A point with * is interpolated, which is least sure for the lowest branches, and can make a real mode imaginary. At ζ = 0 the longitudinal modes have their shift for that direction. The moments make some equivalent directions unlike. Each line is only one of those, and its indices don't say which.", "A negative frequency is an imaginary one.", "The remaining notes are on the crystal's structure and ground state.", "In our tests on five chlorides and bromides, the gap in r²SCAN with a U was up to 1.5 eV too narrow. We have tested no fluoride, whose gap may be several eV too narrow.", "r²SCAN+U can choose the wrong magnetic order, or give one to a crystal that really has none."], "caution": "Some of these results are doubtful; see the notes after them.", "values": {"has_imaginary_modes": true, "most_imaginary_frequency_cm-1": -26, "most_imaginary_at": "Γ", "highest_frequency_cm-1": 645, "optical_frequencies_at_gamma_cm-1": [-26, -26, -26, 164, 165, 165, 166, 166, 166, 231, 231, 231, 319, 319, 319, 476, 476, 496, 496, 496, 623], "highest_longitudinal_frequency_at_gamma_cm-1": 633, "frequencies_at_zone_boundary_cm-1": {"X": [-25, 40, 40, 76, 86, 86, 155, 156, 156, 170, 175, 175, 205, 205, 236, 325, 325, 341, 476, 499, 499, 506, 569, 606], "L": [37, 49, 49, 118, 118, 140, 140, 153, 158, 160, 182, 182, 216, 216, 235, 311, 311, 330, 463, 463, 509, 509, 609, 645]}, "dispersion_cm-1": {"(ζ, 0, 0)": {"ζ = 0": [-26, -26, -26, 0, 0, 0, 164, 165, 166, 166, 166, 203, 231, 231, 231, 319, 319, 322, 476, 476, 496, 496, 623, 633], "ζ = 1/4*": [-26, 9, 9, 26, 26, 69, 165, 165, 167, 167, 167, 197, 227, 227, 232, 315, 321, 321, 475, 477, 498, 498, 619, 635], "ζ = 1/2*": [-25, 41, 41, 49, 49, 121, 163, 163, 168, 168, 170, 170, 219, 219, 233, 315, 324, 324, 476, 478, 500, 500, 613, 626], "ζ = 3/4*": [-25, 43, 43, 75, 75, 112, 148, 159, 159, 170, 173, 174, 209, 209, 235, 325, 325, 332, 477, 487, 500, 500, 594, 610], "ζ = 1": [-25, 40, 40, 76, 86, 86, 155, 156, 156, 170, 175, 175, 205, 205, 236, 325, 325, 341, 476, 499, 499, 506, 569, 606]}, "(ζ, ζ, 0)": {"ζ = 0": [-26, -26, -26, 0, 0, 0, 164, 165, 166, 166, 166, 203, 231, 231, 231, 319, 319, 322, 476, 476, 496, 496, 623, 633], "ζ = 1/4*": [-7, 16, 25, 37, 69, 78, 158, 165, 166, 168, 171, 195, 227, 227, 229, 313, 321, 323, 466, 477, 499, 504, 616, 638], "ζ = 1/2*": [45, 46, 54, 61, 116, 133, 138, 160, 163, 168, 172, 181, 218, 222, 224, 308, 321, 331, 461, 479, 503, 508, 609, 630], "ζ = 3/4*": [26, 72, 73, 78, 80, 96, 150, 154, 158, 172, 172, 181, 209, 211, 228, 318, 325, 338, 468, 486, 504, 505, 594, 609], "ζ = 1": [-25, 40, 40, 76, 86, 86, 155, 156, 156, 170, 175, 175, 205, 205, 236, 325, 325, 341, 476, 499, 499, 506, 569, 606]}, "(ζ, ζ, ζ)": {"ζ = 0": [-26, -26, -26, 0, 0, 0, 164, 165, 166, 166, 166, 203, 231, 231, 231, 319, 319, 322, 476, 476, 496, 496, 623, 633], "ζ = 1/8*": [-20, -17, -17, 38, 38, 46, 163, 163, 166, 168, 168, 201, 229, 229, 231, 318, 318, 323, 473, 473, 500, 500, 619, 637], "ζ = 1/4*": [17, 28, 28, 73, 73, 88, 157, 157, 163, 173, 173, 194, 224, 224, 231, 315, 315, 326, 468, 468, 505, 505, 614, 641], "ζ = 3/8*": [32, 44, 44, 103, 103, 125, 148, 148, 161, 178, 179, 179, 219, 219, 234, 312, 312, 328, 464, 464, 508, 508, 610, 644], "ζ = 1/2": [37, 49, 49, 118, 118, 140, 140, 153, 158, 160, 182, 182, 216, 216, 235, 311, 311, 330, 463, 463, 509, 509, 609, 645]}}, "density_of_states": {"bin_width_cm-1": 40, "percent_of_modes": [4, 12, 6, 11, 16, 13, 0, 5, 8, 0, 0, 7, 10, 0, 1, 7, 0], "percent_imaginary": 1.1}, "mean_frequency_cm-1": null, "zero_point_energy_meV_per_atom": null, "vibrational_entropy_J_per_K_mol_atoms": null, "isochoric_heat_capacity_J_per_K_mol_atoms": null}, "structure": {"cell": {"a": 8.477}, "sites": [["La", "4a", 0, 0, 0], ["Cr", "4b", 0.5, 0.5, 0.5], ["F", "24e", 0.2747, 0, 0]], "relaxed_in": "r²SCAN+U (U = 1 eV on Cr)", "starting_structure": "a calculated one from the Alexandria database"}, "ground_state": {"method": "r²SCAN+U", "program": "our DFT code", "energy_above_hull_meV_per_atom": 85, "magnetic_order": "antiferromagnetic"}, "notes_on_the_results": {"notes": ["There are imaginary modes at 2 of the 4 wavevectors that were calculated. The lowest calculated mode is 26i cm⁻¹ at Γ. It has 100% of its kinetic energy on F. F moves furthest. So the crystal would distort at 0 K, unless zero-point motion prevents it. Heat can make such a structure stable, which harmonic phonons can't show.", "The sums over the modes don't count as values, since they need every mode to be real. With every imaginary mode, which is 1.1% of all, taken as a real one of the same size, the sums over the zone give a mean frequency of 259 cm⁻¹, a zero-point energy of 48.1 meV per atom, and at 298 K an entropy of 28.9 and a heat capacity of 21.2 J/(K·mol of atoms). The lowest gap in the spectrum runs from 236 to 308 cm⁻¹.", "The forces are those of its calculated antiferromagnetic order at 0 K."]}, "run_times": {"this_property": ["Our DFT code, r²SCAN+U single point (16 atoms, 32 k-points, spin-polarised): 20 s on 4 vCPUs (AMD EPYC).", "Our DFT code, r²SCAN+U single point, 27 runs (spin-polarised): from 8 s (16 atoms, 32 k-points) to 41 s (32 atoms, 16 k-points) on 16 vCPUs, summing to 7.2 min.", "Our DFT code, PBEsol+U single point, 2 runs (16 atoms, spin-polarised): 9 s (32 k-points) and 23 s (196 k-points) on 4 vCPUs (AMD EPYC).", "Our DFT code, PBEsol+U relaxation (16 atoms, 32 k-points, spin-polarised, 5 steps): 19 s on 4 vCPUs (AMD EPYC).", "Our DFT code, PBEsol+U single point with band energies, 2 runs (16 atoms, 196 k-points, spin-polarised): 11 s (bands at 47 k-points) and 13 s (bands at 40 k-points) on 16 vCPUs (AMD EPYC).", "Our DFT code, PBEsol+U DFPT permittivity and Born charges with their ground state (16 atoms, 32 k-points, further k-points of its own for the field's response, spin-polarised): 23 s on 16 vCPUs (AMD EPYC).", "phonopy, phonon spectrum and thermal properties from given force constants (8 atoms): 3 s on 4 vCPUs (Intel Xeon).", "phonopy, phonon density of states from given force constants (8 atoms): 2 s on 4 vCPUs (Intel Xeon).", "phonopy, phonon dispersion from given force constants (8 atoms): 1 s on 4 vCPUs (Intel Xeon).", "Together these used 2.2 vCPU-hours."]}}